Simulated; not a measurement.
{"property": "energy of a planar fault in a random alloy", "host": "Al", "host_structure": "fcc", "alloy": "none", "fault": "intrinsic stacking fault on (1 1 1)", "series": ["The intrinsic stacking fault on (1 1 1) in fcc Al(1−x)Mg(x)", "The intrinsic stacking fault on (1 1 1) in fcc Al(1−x)Zn(x)"], "definition": "The energy is the excess over the same cell before it slips, for each unit of area. This is a pure end of the alloys' series, in their cell and settings, which are less converged than those of a pure crystal's own record.", "method": "r²SCAN, with plane waves and PAW, in a leaning periodic cell of 72 atoms with no vacuum, and one fault in its 14 Å. Its volume and atoms were relaxed. After each slip the atoms and the cell's height relaxed again. The plane waves faded out smoothly about a cutoff of 300 eV, with Gaussian smearing of 0.2 eV, and energies are taken to zero width. It was relaxed on 4×4×3 k-points, and its energy is on 9×9×6. The DFT code's search for lower electronic states ran on each final structure, on the coarser mesh, and included magnetic ones. PBEsol and RPBE repeated it as single points on r²SCAN's structures, at 300 and 300 eV. The structures were scaled by 1.005 for PBEsol and 1.018 for RPBE, which brings the pure host to that functional's own volume. There is no spin–orbit coupling, and no vibration or temperature.", "known_errors": "The changes from the pure host missed their check against six measured alloys, of Cu, Ag, Ni and Ge. All fell, as measured, but five fell too far, and the median error was 91% (19 mJ/m²). In Cu that can take the energy below zero, where the measured ones stay positive. The one semiconductor was GeSi, whose measured change is within its own error. Real alloys needn't be random. Denser k-meshes moved three metallic alloys' energies by about 2 mJ/m² or less, which is up to a third of a small one. Six pure metals in this short cell were within 3 mJ/m² of their own records, which is 16% for Ag. Dilute cells from different seeds can be alike, and then understate the error. ", "fault_energy_mJ_per_m2": {"r2SCAN": 160, "PBEsol": 127, "RPBE": 118}, "agreement": "The methods agree on the sign. They span 42, or 31% of their mean size.", "at_the_fault_r2SCAN": {"on_the_coarser_mesh_mJ_per_m2": 117, "expansion_along_the_normal_ang": 0.06, "bonds_across_a_plane": {"Al–Al": {"count": 36.0, "mean_ang": 2.847}}}, "before_the_slip_r2SCAN": {"a_ang": 3.995, "a_over_the_host's": 1.0, "bonds_in_the_cell": {"Al–Al": {"count": 432.0, "mean_ang": 2.825}}, "cell_ang": [[8.475, -4.893, 0.0], [0.0, 9.786, 0.0], [0.0, 0.0, 13.839]], "atoms_ang": ["Al 1.412 0.815 1.153", "Al 2.825 3.262 1.153", "Al 4.237 0.815 1.153", "Al 5.650 3.262 1.153", "Al 7.062 0.815 1.153", "Al 0.000 8.155 1.153", "Al 1.412 5.708 1.153", "Al 2.825 -1.631 1.153", "Al 4.237 5.708 1.153", "Al 5.650 -1.631 1.153", "Al 7.062 -4.077 1.153", "Al 0.000 3.262 1.153", "Al 2.825 1.631 3.460", "Al 4.237 4.077 3.460", "Al 5.650 1.631 3.460", "Al 7.062 4.077 3.460", "Al 0.000 6.524 3.460", "Al 1.412 -0.815 3.460", "Al 2.825 6.524 3.460", "Al 4.237 -0.815 3.460", "Al 5.650 -3.262 3.460", "Al 7.062 -0.815 3.460", "Al 0.000 1.631 3.460", "Al 1.412 4.077 3.460", "Al 0.000 0.000 5.766", "Al 1.412 2.446 5.766", "Al 2.825 0.000 5.766", "Al 4.237 2.446 5.766", "Al 5.650 0.000 5.766", "Al 7.062 2.446 5.766", "Al 0.000 4.893 5.766", "Al 1.412 7.339 5.766", "Al 2.825 4.893 5.766", "Al 4.237 -2.446 5.766", "Al 5.650 4.893 5.766", "Al 7.062 -2.446 5.766", "Al 1.412 0.815 8.073", "Al 2.825 3.262 8.073", "Al 4.237 0.815 8.073", "Al 5.650 3.262 8.073", "Al 7.062 0.815 8.073", "Al 0.000 8.155 8.073", "Al 1.412 5.708 8.073", "Al 2.825 -1.631 8.073", "Al 4.237 5.708 8.073", "Al 5.650 -1.631 8.073", "Al 7.062 -4.077 8.073", "Al 0.000 3.262 8.073", "Al 2.825 1.631 10.379", "Al 4.237 4.077 10.379", "Al 5.650 1.631 10.379", "Al 7.062 4.077 10.379", "Al 0.000 6.524 10.379", "Al 1.412 -0.815 10.379", "Al 2.825 6.524 10.379", "Al 4.237 -0.815 10.379", "Al 5.650 -3.262 10.379", "Al 7.062 -0.815 10.379", "Al 0.000 1.631 10.379", "Al 1.412 4.077 10.379", "Al 0.000 0.000 12.686", "Al 1.412 2.446 12.686", "Al 2.825 0.000 12.686", "Al 4.237 2.446 12.686", "Al 5.650 0.000 12.686", "Al 7.062 2.446 12.686", "Al 0.000 4.893 12.686", "Al 1.412 7.339 12.686", "Al 2.825 4.893 12.686", "Al 4.237 -2.446 12.686", "Al 5.650 4.893 12.686", "Al 7.062 -2.446 12.686"]}, "run_times": ["r²SCAN relaxation of the perfect crystal, in the DFT code (1 atoms): 9 s on 8 vCPUs (AMD EPYC).", "r²SCAN relaxation and single point of the perfect alloy, in the DFT code (72 atoms): 46 s on 16 vCPUs (AMD EPYC).", "r²SCAN relaxation and single point of the alloy, slipped on one plane, in the DFT code (72 atoms): 66 s on 16 vCPUs (AMD EPYC).", "PBEsol search for the perfect crystal's volume, in the DFT code (1 atoms): 4 s on 8 vCPUs (AMD EPYC).", "PBEsol single points on r²SCAN's structures, in the DFT code, 2 runs (72 atoms): 14 to 25 s each on 16 vCPUs (AMD EPYC).", "RPBE search for the perfect crystal's volume, in the DFT code (1 atoms): 5 s on 8 vCPUs (AMD EPYC).", "RPBE single points on r²SCAN's structures, in the DFT code, 2 runs (72 atoms): 14 to 24 s each on 16 vCPUs (AMD EPYC)."]}